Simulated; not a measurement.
{"material": "Ir(001) on Nb₂O₅(110) (B-type pentoxide structure)", "family": "metal films on oxides and halides", "design": {"metal": "Ir(001)", "substrate": "Nb2O5(110)"}, "interface": "Ir(001) on Nb₂O₅(110) (B-type pentoxide structure)", "metal_structure": "fcc", "model": "A clean film on a clean face, at 0 K. It is strained to a common cell with at least six of its atoms to a layer, and never to a smaller one or a multiple of that, even where the two lattices match, so it usually meets the face at many different sites. The work of adhesion is the work to part them, or twice the metal's surface energy if that is less. The contact angle follows from it by the Young–Dupré equation.", "method": "r²SCAN+rVV10 with PAW at 450 eV, in the DFT code. The learned potential PET-MAD searched for the face's reconstruction and the film's placing, and DFT relaxed the lowest that it found, with the ceramic's lower half held and the film's outer layers rigid. There is no dipole correction. Each material's crystal and surface energy, and an insulator's band edges, were calculated once beforehand, and aren't among this design's timed runs.", "check_against_measurements": {"summary": "The work of adhesion was compared with published wetting, mostly read at second hand (Harding 1970, Ogino 1973, Li 1992, Gladkikh 2015, and others). Nearly all is of liquid drops, whose works were divided by 0.78, the median ratio of the liquids' measured tensions to the calculated surface energies. On 46 pairs, changes were 0.73 J/m² off, against 0.84 for predicting none, but changes of substrate alone were no better than predicting none, and Fe, Co and Ni on silica came out about 1 J/m² too low. So the least change is supported only for a change of metal. A single contact angle, fitted to all pairs, does better, at 0.60. Pairs that reacted in the laboratory were left out, though some are allowed here, such as Ti on MgO. The angle was not scored, and the height and the barrier are unchecked. Three pairs that were found later, on Y₂O₃ and BaTiO₃, were missed by 0.4 to 0.6 J/m², and leave those figures nearly as they are. Only 16 of the listed crystals were compared, so the rest are unchecked, as are films of Sb, Bi and compounds.", "properties": {"work of adhesion": {"bar": "missed, with an error in a change of 0.73 J/m² where at most 0.45 was allowed, and 73% of signs right where 80% were needed", "least_change_taken_as_resolved": "0.8 J/m²"}}, "failed": {"a work of adhesion's change between two substrates": "an error in a change of 0.68 J/m², against a bar of 0.45 and 0.60 for predicting no change"}}, "warnings": ["There is no Hubbard U, and no spin unless the metal is a magnet, so electrons that pass to the oxide's cations are poorly described."], "work_of_adhesion_J_per_m2": 1.39, "work_to_part_J_per_m2": 1.39, "work_to_part_before_sides_relax_J_per_m2": 1.88, "work_to_part_by_PET_MAD_J_per_m2": 0.8, "given_back_as_sides_relax_J_per_m2": {"film": 0.1, "ceramic": 0.39}, "contact_angle_degrees": 128, "metal_surface_energy_J_per_m2": 3.55, "ceramic_surface_energy_mean_of_both_faces_J_per_m2": 1.24, "first_layer_above_highest_ceramic_atom_angstrom": 2.03, "first_layer_to_nearest_ceramic_atom": {"Ir–O": {"least_angstrom": 2.07, "mean_angstrom": 2.75, "film_atoms": 10, "film_atoms_near_the_least": 4, "near_means_within_angstrom": 0.35}, "Ir–Nb": {"least_angstrom": 2.52, "mean_angstrom": 3.37, "film_atoms": 10, "film_atoms_near_the_least": 3, "near_means_within_angstrom": 0.35}}, "in_the_top_angstrom_of_a_cell_of_the_bare_face": "2 O and 1 Nb", "area_angstrom2": 73.6, "film_principal_strains": [0.0086, -0.0076], "angle_as_laid_between_film_shortest_in_plane_bond_and_face_shortest_repeat_degrees": 14.3, "k_mesh": [4, 3, 1], "electron_barrier_with_HSE06_edges_eV": 1.43, "ceramic_HSE06_gap_on_its_mesh_eV": 4.18, "barrier_range_over_the_middle_atoms_eV": 0.73, "barrier_definition": "The bulk's HSE06 conduction edge, lined up on the electrostatic potential at the slab's middle atoms, less the slab's r²SCAN+rVV10 Fermi level. The range is the span of those atoms' line-ups. That span is between single sites of a thin, relaxed slab, and isn't the mean's error. In 173 test designs the innermost atoms alone moved the mean by at most about 0.25 eV.", "bulk_HSE06_and_r2SCAN_edges_seconds_on_16_CPUs": 34, "crystals": ["Nb₂O₅ is indexed in C2/c, with a = 12.775 Å, b = 4.868 Å, c = 5.549 Å, β = 105.1°, as DFT relaxed it. It started from the Crystallography Open Database's entry 1528678, which PET-MAD relaxed first."], "structure_relaxed_by_PET_MAD": {"cell_angstrom": [[3.889, 6.631, 0.0], [-7.209, 6.631, 0.0], [0.0, 0.0, 27.199]], "elements": ["O", "O", "Nb", "Nb", "O", "O", "O", "O", "O", "O", "Nb", "Nb", "O", "O", "O", "O", "Nb", "Nb", "O", "O", "O", "O", "O", "O", "Nb", "Nb", "O", "O", "O", "O", "Nb", "Nb", "O", "O", "O", "O", "O", "O", "Nb", "Nb", "O", "O", "O", "O", "Nb", "Nb", "O", "O", "O", "O", "O", "O", "Nb", "Nb", "O", "O", "Ir", "Ir", "Ir", "Ir", "Ir", "Ir", "Ir", "Ir", "Ir", "Ir", "Ir", "Ir", "Ir", "Ir", "Ir", "Ir", "Ir", "Ir", "Ir", "Ir", "Ir", "Ir", "Ir", "Ir", "Ir", "Ir", "Ir", "Ir", "Ir", "Ir", "Ir", "Ir", "Ir", "Ir", "Ir", "Ir", "Ir", "Ir", "Ir", "Ir"], "positions_angstrom": [[-0.349, 4.59, 5.5], [-2.009, 11.22, 5.5], [0.198, 2.82, 6.123], [-1.462, 9.451, 6.123], [0.238, 0.98, 5.635], [-1.422, 7.611, 5.635], [-4.508, 7.196, 6.574], [1.041, 7.196, 6.574], [-5.332, 9.686, 6.653], [0.217, 9.686, 6.653], [-0.657, 6.073, 6.728], [-6.205, 6.073, 6.728], [-2.645, 9.323, 7.504], [-0.984, 2.692, 7.504], [-3.773, 12.084, 7.614], [-2.113, 5.454, 7.614], [-4.281, 8.409, 7.975], [1.267, 8.409, 7.975], [0.596, 5.135, 8.11], [-4.952, 5.135, 8.11], [-6.147, 7.551, 8.455], [-0.598, 7.551, 8.455], [-3.348, 7.197, 9.093], [2.2, 7.197, 9.093], [2.033, 5.09, 9.238], [-3.516, 5.09, 9.238], [-4.707, 9.866, 9.247], [-3.047, 3.235, 9.247], [-0.261, 2.897, 10.268], [-1.879, 9.535, 10.306], [0.122, 1.11, 10.172], [-1.524, 7.75, 10.176], [-3.295, 12.172, 10.281], [-1.648, 5.543, 10.276], [1.158, 5.226, 10.98], [-4.378, 5.252, 11.002], [-5.561, 7.725, 11.272], [0.002, 7.713, 11.281], [-0.774, 4.403, 11.506], [-2.445, 11.039, 11.541], [-2.792, 7.355, 11.743], [2.739, 7.348, 11.743], [-3.995, 10.156, 12.133], [-2.319, 3.55, 12.222], [-4.368, 6.769, 12.456], [1.171, 6.772, 12.489], [0.294, 3.118, 12.881], [-1.31, 9.823, 12.988], [-0.499, 5.649, 12.851], [-6.078, 5.67, 12.869], [1.995, 5.317, 13.824], [-3.649, 5.444, 13.912], [-5.274, 9.989, 13.511], [-3.553, 3.45, 13.622], [-4.55, 8.131, 13.891], [0.959, 8.045, 13.968], [-1.35, 18.081, 15.824], [-3.276, 14.705, 16.037], [-5.876, 14.101, 15.964], [-3.96, 17.331, 16.032], [-6.536, 16.688, 16.146], [-9.124, 16.026, 16.027], [-4.594, 19.999, 16.026], [-7.179, 19.283, 15.948], [-2.592, 12.045, 15.999], [-0.656, 15.332, 15.862], [-3.612, 10.387, 17.801], [-1.604, 13.693, 17.829], [-4.254, 13.054, 17.835], [-2.252, 16.371, 17.815], [-4.871, 15.681, 17.901], [-7.532, 15.01, 17.892], [-2.927, 19.02, 17.826], [-5.541, 18.371, 17.892], [-8.204, 17.702, 17.887], [-6.242, 20.977, 17.837], [-1.318, 18.018, 19.782], [-3.263, 14.703, 19.782], [-5.871, 14.04, 19.782], [-3.927, 17.355, 19.782], [-6.535, 16.692, 19.782], [-9.143, 16.029, 19.782], [-4.591, 20.007, 19.782], [-7.199, 19.344, 19.782], [-2.599, 12.05, 19.782], [-0.654, 15.366, 19.782], [-3.571, 10.393, 21.699], [-1.626, 13.708, 21.699], [-4.235, 13.045, 21.699], [-2.29, 16.36, 21.699], [-4.899, 15.697, 21.699], [-7.507, 15.034, 21.699], [-2.955, 19.013, 21.699], [-5.563, 18.35, 21.699], [-8.171, 17.687, 21.699], [-6.227, 21.002, 21.699]]}, "structure_relaxed_by_DFT": {"cell_angstrom": [[3.889, 6.631, 0.0], [-7.209, 6.631, 0.0], [0.0, 0.0, 27.199]], "elements": ["O", "O", "Nb", "Nb", "O", "O", "O", "O", "O", "O", "Nb", "Nb", "O", "O", "O", "O", "Nb", "Nb", "O", "O", "O", "O", "O", "O", "Nb", "Nb", "O", "O", "O", "O", "Nb", "Nb", "O", "O", "O", "O", "O", "O", "Nb", "Nb", "O", "O", "O", "O", "Nb", "Nb", "O", "O", "O", "O", "O", "O", "Nb", "Nb", "O", "O", "Ir", "Ir", "Ir", "Ir", "Ir", "Ir", "Ir", "Ir", "Ir", "Ir", "Ir", "Ir", "Ir", "Ir", "Ir", "Ir", "Ir", "Ir", "Ir", "Ir", "Ir", "Ir", "Ir", "Ir", "Ir", "Ir", "Ir", "Ir", "Ir", "Ir", "Ir", "Ir", "Ir", "Ir", "Ir", "Ir", "Ir", "Ir", "Ir", "Ir"], "positions_angstrom": [[-0.349, 4.59, 5.5], [-2.009, 11.22, 5.5], [0.198, 2.82, 6.123], [-1.462, 9.451, 6.123], [0.238, 0.98, 5.635], [-1.422, 7.611, 5.635], [-4.508, 7.196, 6.574], [1.041, 7.196, 6.574], [-5.332, 9.686, 6.653], [0.217, 9.686, 6.653], [-0.657, 6.073, 6.728], [-6.205, 6.073, 6.728], [-2.645, 9.323, 7.504], [-0.984, 2.692, 7.504], [-3.773, 12.084, 7.614], [-2.113, 5.454, 7.614], [-4.281, 8.409, 7.975], [1.267, 8.409, 7.975], [0.596, 5.135, 8.11], [-4.952, 5.135, 8.11], [-6.147, 7.551, 8.455], [-0.598, 7.551, 8.455], [-3.348, 7.197, 9.093], [2.2, 7.197, 9.093], [2.033, 5.09, 9.238], [-3.516, 5.09, 9.238], [-4.707, 9.866, 9.247], [-3.047, 3.235, 9.247], [-0.245, 2.905, 10.251], [-1.876, 9.546, 10.296], [0.123, 1.108, 10.168], [-1.518, 7.751, 10.182], [-3.308, 12.171, 10.27], [-1.653, 5.544, 10.26], [1.144, 5.218, 10.954], [-4.392, 5.24, 10.973], [-5.575, 7.713, 11.255], [-0.011, 7.692, 11.268], [-0.798, 4.387, 11.498], [-2.479, 11.018, 11.543], [-2.806, 7.362, 11.703], [2.725, 7.356, 11.708], [-4.023, 10.162, 12.125], [-2.346, 3.535, 12.156], [-4.359, 6.748, 12.45], [1.195, 6.721, 12.484], [0.247, 3.112, 12.89], [-1.377, 9.809, 13.0], [-0.517, 5.643, 12.837], [-6.093, 5.675, 12.854], [2.015, 5.324, 13.738], [-3.632, 5.43, 13.804], [-5.319, 9.969, 13.523], [-3.585, 3.409, 13.57], [-4.518, 8.135, 13.824], [0.936, 8.057, 13.871], [-1.337, 18.094, 15.758], [-3.27, 14.727, 15.934], [-5.875, 14.114, 15.878], [-3.953, 17.356, 15.929], [-6.522, 16.71, 16.064], [-9.124, 16.046, 15.916], [-4.594, 20.022, 15.929], [-7.166, 19.293, 15.854], [-2.595, 12.078, 15.9], [-0.659, 15.369, 15.802], [-3.598, 10.409, 17.705], [-1.608, 13.706, 17.729], [-4.238, 13.081, 17.736], [-2.26, 16.385, 17.721], [-4.855, 15.698, 17.79], [-7.532, 15.024, 17.778], [-2.93, 19.039, 17.732], [-5.528, 18.4, 17.784], [-8.208, 17.72, 17.77], [-6.227, 20.997, 17.737], [-1.313, 18.035, 19.676], [-3.257, 14.72, 19.676], [-5.865, 14.056, 19.676], [-3.921, 17.372, 19.676], [-6.529, 16.709, 19.676], [-9.138, 16.046, 19.676], [-4.585, 20.024, 19.676], [-7.193, 19.361, 19.676], [-2.593, 12.067, 19.676], [-0.649, 15.383, 19.676], [-3.565, 10.41, 21.593], [-1.621, 13.725, 21.593], [-4.229, 13.062, 21.593], [-2.285, 16.377, 21.593], [-4.893, 15.714, 21.593], [-7.502, 15.051, 21.593], [-2.949, 19.03, 21.593], [-5.557, 18.366, 21.593], [-8.166, 17.703, 21.593], [-6.221, 21.019, 21.593]]}, "run_times": ["search of a film's placings with PET-MAD (96 atoms): 90 s on 16 vCPUs (AMD EPYC).", "r²SCAN+rVV10 relaxation of a slab, 5 runs (40 to 96 atoms): 61 to 250 s each on 16 vCPUs (AMD EPYC, Intel Xeon).", "r²SCAN+rVV10 levels of a slab (96 atoms): 60 s on 16 vCPUs (AMD EPYC)."]}